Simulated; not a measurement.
{"formula": "Rh2TeO6", "space_group": "P4_2/mnm", "property": "Seebeck coefficient against doping and temperature", "of": {"carriers": "holes"}, "method": {"name": "Boltzmann equation at a constant relaxation time, on r²SCAN's bands with spin–orbit coupling", "program": "The DFT code and BoltzTraP2 26.3.1", "known_error": "In our tests on six undoped semimetals at 300 K, it had the wrong sign in four, and missed the measured coefficients by 9 to 177 μV/K. In later tests with the DFT code on ScAs and WSi₂, whose bands overlap by over 1 eV, it had the right signs, and missed their small coefficients by up to 7 μV/K. In our tests on 18 doped crystals with gaps under 1 eV in r²SCAN, it missed 76 measured coefficients by 24 μV/K in the median, and nine in ten by under 100. Our checks add no k-points between the lines that a note describes, so a value can occasionally be off by several times what they show, above all where many bands cross near an edge, as in a supercell."}, "notes": ["The undoped values hang on the gap, and the coefficient above all on the assumption that electrons and holes have the same relaxation time.", "Each mass is that of one parabolic band with as many holes and the same conductivity or Seebeck coefficient. Those are of the holes alone, and count the undoped crystal's own among them.", "The values without an axis are for grains of all orientations side by side.", "While one sign of carrier conducts, the coefficient depends on how the relaxation time changes with energy, and not on its length. The second set of values has scattering in proportion to the density of states, which in doped crystals missed measurements by more, nearly always falling short, and sometimes had the wrong sign.", "Doping only moves the Fermi level in the static crystal's bands, which is crude at 10²¹ per cm³. Phonon drag and polarons are left out, and whether the crystal can be so doped or so heated isn't calculated.", "The remaining notes are on the crystal's structure and ground state.", "The ground state's two gaps alone don't show whether spin–orbit coupling has inverted the bands."], "caution": "Some of these results are doubtful; see the notes after them.", "structure": {"cell": {"a": 4.585, "c": 9.327}, "sites": [["Rh", "4e", 0, 0, 0.3331], ["Te", "2a", 0, 0, 0], ["O", "4f", 0.3017, 0.3017, 0], ["O", "8j", 0.3094, 0.3094, 0.3373]], "relaxed_in": "r²SCAN", "starting_structure": "a calculated one from the Materials Project"}, "values": {"net_doping_per_cm3": [1e+18, 1e+19, 1e+20, 1e+21], "seebeck_coefficient_microvolt_per_K": {"300 K": [-190, -157, 170, 146], "600 K": [-156, -154, -133, 100], "900 K": [-142, -142, -138, -47]}, "seebeck_coefficient_with_scattering_by_density_of_states_microvolt_per_K": {"300 K": [-263, -266, -119, 113], "600 K": [-191, -192, -198, -94], "900 K": [-170, -171, -174, -180]}, "seebeck_coefficient_by_axis_microvolt_per_K": {"a": {"300 K": [-207, -178, 154, 151], "600 K": [-162, -161, -142, 97], "900 K": [-146, -145, -142, -54]}, "c": {"300 K": [57, 107, 267, 116], "600 K": [-43, -39, 2, 126], "900 K": [-77, -76, -64, 44]}}, "conductivity_over_relaxation_time_1e18_per_ohm_m_s": {"300 K": [1.0, 0.91, 0.96, 6.4], "600 K": [7.1, 7.0, 6.1, 6.3], "900 K": [16, 16, 15, 11]}, "conductivity_over_relaxation_time_by_axis_1e18_per_ohm_m_s": {"a": {"300 K": [1.4, 1.3, 1.2, 8.0], "600 K": [10, 9.9, 8.7, 8.5], "900 K": [22, 22, 21, 15]}, "c": {"300 K": [0.19, 0.2, 0.42, 3.0], "600 K": [1.1, 1.1, 1.1, 2.0], "900 K": [2.3, 2.3, 2.2, 2.3]}}, "undoped_seebeck_coefficient_microvolt_per_K": {"300 K": -193, "600 K": -156, "900 K": -142}, "undoped_seebeck_coefficient_with_scattering_by_density_of_states_microvolt_per_K": {"300 K": -262, "600 K": -191, "900 K": -170}, "undoped_seebeck_coefficient_by_axis_microvolt_per_K": {"a": {"300 K": -210, "600 K": -162, "900 K": -146}, "c": {"300 K": 51, "600 K": -43, "900 K": -77}}, "undoped_conductivity_over_relaxation_time_1e18_per_ohm_m_s": {"300 K": 1.0, "600 K": 7.1, "900 K": 16}, "undoped_conductivity_over_relaxation_time_by_axis_1e18_per_ohm_m_s": {"a": {"300 K": 1.4, "600 K": 10, "900 K": 22}, "c": {"300 K": 0.19, "600 K": 1.1, "900 K": 2.3}}, "undoped_carriers_of_each_sign_per_cm3": {"300 K": 2.5e+19, "600 K": 1.9e+20, "900 K": 4.7e+20}, "fermi_level_below_the_valence_band_top_eV": {"300 K": [-0.08, -0.08, -0.04, 0.03], "600 K": [-0.11, -0.1, -0.09, -0.01], "900 K": [-0.13, -0.13, -0.12, -0.05]}, "conductivity_mass_in_electron_masses": {"300 K": [3.8, 3.8, 3.9, 4.4], "600 K": [5.3, 5.3, 5.3, 5.6], "900 K": [6.5, 6.5, 6.5, 6.7]}, "seebeck_mass_in_electron_masses": {"300 K": [6.4, 6.4, 6.3, 6.0], "600 K": [5.4, 5.4, 5.4, 5.2], "900 K": [4.7, 4.7, 4.6, 4.5]}, "highest_power_factor_over_relaxation_time_1e10_W_per_m_K2_s": {"300 K": 14, "600 K": 6.3}, "doping_at_that_power_factor_per_cm3": {"300 K": 8e+20, "600 K": 1e+21}, "seebeck_coefficient_at_that_power_factor_microvolt_per_K": {"300 K": 162, "600 K": 100}, "gap_of_these_bands_eV": 0.11}, "ground_state": {"method": "r²SCAN", "program": "dft", "energy_above_hull_meV_per_atom": 4, "magnetic_order": "none"}, "notes_on_the_results": {"notes": ["The undoped crystal's own electrons and holes change the coefficient by 10 μV/K or more up to 10²⁰ per cm³ at 300 K, up to 10²¹ at 600 K and up to 10²¹ at 900 K, and the second set's often at heavier doping and lower temperature too. Those values, of which some even have their sign reversed, hang on the gap, and on giving electrons and holes the same relaxation time. r²SCAN usually makes a gap too narrow. HSE06 gives these bands a gap of 1.50 eV.", "The bands have a gap of 0.11 eV, against a gap of 0.08 eV without spin–orbit coupling. A narrow gap or an overlap can change much with the method, and these results with it.", "Within 0.3 eV of their top, the valence bands have maxima at a point near k = (0.19, 0.19, 0) (4 valleys), at Z (one valley, 0.11 eV lower) and at A (one valley, 0.22 eV lower). Here k is in the reciprocal axes of the conventional cell. Valleys with a barrier of under 15 meV between them count as one. Where two bands cross, the interpolation can make the crossing look like a valley.", "The sums count the calculated bands' states within 1.2 eV of the band edges, with BoltzTraP2's limit on the Fermi function's argument (fd._FD_XMAX) set to 60. For the second set, our script finds the mean squared velocity at each energy in bins of 0.005 meV, on up to eight randomly shifted k-meshes.", "BoltzTraP2 interpolated the bands from 407 k-points that symmetry leaves distinct, and misses further points near the edges by about 1 meV. The crystal's lattice planes lie up to 9.3 Å apart, so each k-point near a band edge was put on a line of 12 across the zone, at right angles to those planes. As a check, the sums were repeated with lines of half as many, and with a Fourier series that is smoother from one line to the next, and on a coarser mesh of the interpolated bands, each time with other random shifts. That changes the given tables of Seebeck coefficients and conductivities by 1% or less, with a coefficient's size taken as at least 86 μV/K and at most 500.", "The highest power factor is sought among the dopings of 10¹⁷ to 10²¹ per cm³ that give the coefficient the carriers' own sign, and leave the Fermi level within 0.5 eV of the gap. At 600 K it is still rising at one of those limits. At 900 K there is no such doping.", "The remaining notes are on the crystal's structure and ground state.", "In r²SCAN, a gap as narrow as this crystal's is often half the real one, or less."]}, "run_times": {"this_property": ["r²SCAN+SOC single point with band energies, 3 runs (18 atoms, 100 k-points): from 15 s (bands at 30 k-points) to 49 s (bands at 134 k-points) on 16 vCPUs (AMD EPYC), summing to 1.7 min.", "r²SCAN+SOC single point with band energies (18 atoms, 100 k-points, bands at 173 k-points): 1.7 min on 16 vCPUs (Intel Xeon).", "BoltzTraP2, band interpolation and Boltzmann transport, 4 runs (18 atoms, 10 bands): from 18 s to 68 s (both of those: 407 irreducible k-points) on 4 vCPUs (AMD EPYC), summing to 2.0 min.", "BoltzTraP2, band interpolation and search for valleys (18 atoms, 10 bands, 240 irreducible k-points): 3 s on 4 vCPUs (AMD EPYC).", "Together these used 63 vCPU-minutes."]}}